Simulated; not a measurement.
{"formula": "Rb2PtF6", "space_group": "P-3m1", "property": "relaxed structure and formation energy", "method": {"name": "r²SCAN", "program": "our DFT code", "known_error": "On oxides and halides in our tests, it missed measured formation enthalpies by 0.07 eV per atom and volumes by 1% on average. Its competing phases and elements may have used one too. Put on one zero, their energies agreed within 0.13 meV per atom in nine of ten, but about one magnetic run in fifty ended in another state."}, "notes": ["A learned potential took the relaxation's first steps, and DFT finished it. No distortion of lower symmetry was looked for, except any that an order of spins or orbitals brings, so the crystal may be unstable against one.", "The values with spin–orbit coupling rest on a further run, with no atom moved. All the others leave it out. In our tests on six compounds, our DFT code and VASP differed by 0.01 eV per atom on average in the coupling's effect on the formation energy.", "The hull is built from a list of measured and predicted phases of these elements, in the same method. Most of those were relaxed by a learned potential and then loosely by DFT, which in a few left the potential's cell as it was.", "In our tests the cohesive energies of 22 transition metals missed by 0.4 eV per atom on average, and a compound carries its elements' errors in proportion.", "The formation energy is relative to bcc Rb, fcc Pt and F₂ molecules.", "In our tests on compounds of Rh, Ir, Pd, Pt or Au with oxygen or a halogen, the gap in r²SCAN was typically 30 to 50% narrower than HSE06's, which may itself be too wide.", "With spin–orbit coupling a gap in r²SCAN is usually too narrow, so it needn't be nearer the real one than the gap without."], "structure": {"cell": {"a": 5.95, "c": 4.769}, "sites": [["Rb", "2d", "1/3", "2/3", 0.2891], ["Pt", "1a", 0, 0, 0], ["F", "6i", 0.1589, 0.8411, 0.7785]], "relaxed_in": "r²SCAN", "before_relaxation": {"source": "a calculated one from the Materials Project", "space_group": "P-3m1", "cell": {"a": 5.925, "c": 4.766}, "sites": [["Rb", "2d", "1/3", "2/3", 0.289], ["Pt", "1a", 0, 0, 0], ["F", "6i", 0.1602, 0.8398, 0.7772]]}}, "values": {"formation_energy_eV_per_atom": -2.392, "energy_above_hull_meV_per_atom": 0, "cohesive_energy_eV_per_atom": 3.77, "band_gap_eV": 3.24, "gap_is_direct": false, "least_direct_gap_eV": 3.25, "density_g_per_cm3": 5.45, "volume_Å3_per_atom": 16.25, "magnetic_order": "none", "formation_energy_with_spin_orbit_eV_per_atom": -2.407, "band_gap_with_spin_orbit_eV": 3.02, "least_direct_gap_with_spin_orbit_eV": 3.02, "dimensions_of_bonding": 3, "is_polar": false, "nearest_neighbours_Å": {"Pt–F": 1.95, "Rb–F": 2.95}, "neighbours": {"Rb": "12 F (3 at 2.95, 6 at 2.99 and 3 at 3.03 Å) [RbF₁₂ anticuboctahedron]", "Pt": "6 F at 1.95 Å [PtF₆ octahedron, angles 87 to 93°]", "F": "1 Pt at 1.95 Å and 4 Rb (1 at 2.95, 2 at 2.99 and 1 at 3.03 Å)"}, "shortest_distances_of_other_pairs_Å": {"Rb–Pt": 3.7, "Rb–Rb": 3.98}, "lowest_mixture_of_other_formulas": [{"formula": "Rb3PtF7", "space_group": "P4/mbm", "share_of_atoms": 0.611, "formation_energy_eV_per_atom": -2.469, "structure_is_by_analogy": true}, {"formula": "RbPtF5", "space_group": "P2_12_12_1", "share_of_atoms": 0.389, "formation_energy_eV_per_atom": -2.081, "structure_is_by_analogy": true}], "energy_above_that_mixture_meV_per_atom": -73}, "measured": ["The measured refractive index is 1.512, for light polarised along c, on a powder (Swanson et al., NBS Circular 539, 1956).", "The measured refractive index is 1.542, for light polarised in the basal plane, on a powder (Swanson et al., NBS Circular 539, 1956)."], "notes_on_the_results": {"notes": ["Another structure of this formula, one built by analogy with a form of Rb₂PdF₆, in space group Fm-3m, lies 9 meV per atom above the crystal.", "The relaxed crystal is itself among the listed phases, one from the Materials Project, and the Materials Project or the COD lists a sample in its space group.", "No moments survive from a start with parallel spins.", "The band gap is indirect, from H to M. The least direct gap lies at M."]}, "run_times": {"relaxation_and_ground_state": ["Our DFT code, r²SCAN single point, 3 runs (9 atoms): from 7 s (48 k-points) to 20 s (384 k-points) on 4 vCPUs (AMD EPYC 7R43), summing to 45 s.", "Our DFT code, r²SCAN relaxation (9 atoms, 80 k-points, 5 steps): 9 s on 4 vCPUs (Intel Xeon Platinum 8488C).", "Our DFT code, r²SCAN single point with band energies, 2 runs (9 atoms, 80 k-points): 9 s (bands at 69 k-points) and 13 s (bands at 40 k-points) on 4 vCPUs (Intel Xeon).", "Our DFT code, r²SCAN+SOC single point with band energies, 2 runs (9 atoms, 48 k-points): 11 s (bands at 8 k-points) and 15 s (with a search for the band edges over many further k-points) on 4 vCPUs (Intel Xeon).", "Together these used 6.8 vCPU-minutes."]}}